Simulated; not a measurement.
{"formula": "BiPaS4", "space_group": "C2/m", "property": "one free layer's structure and bands, and the energy to peel it off the crystal", "method": {"name": "r²SCAN+rVV10, with HSE06 for the gap that is marked so", "program": "dft", "known_error": "In our tests its exfoliation energies lay within the wide scatter of measurements for three crystals and 35% under the one measurement for a fourth, the gaps of 11 monolayers were on average a fifth narrower than tunnelling spectra give on a substrate (which itself narrows them), and the ionisation energies of three dichalcogenides were within 0.15 eV of the usual values on a substrate, so that with the narrow gaps their affinities came out 0.4 to 0.6 eV too large, while wide-gap BN's ionisation energy was 1.5 eV too small. Those tests were all without HSE06."}, "notes": ["X lies along the layer's a, and Y along its b.", "The layer's other figures leave out spin–orbit coupling.", "The shortest contact between the crystal's layers is S–S.", "The layer was relaxed with about 14 Å of vacuum between its images, keeping its symmetry, and wasn't tested for distortions or unstable vibrations. Its cell is converged to about 0.3% by its stress, with any steps made between relaxations in fixed cells.", "The space group and the ground state are the bulk crystal's, as are the sizes of the errors in the later notes, though their warnings about the method hold for the layer too.", "The remaining notes are on the crystal's structure and ground state.", "Few compounds of Pa have been made, so a missing competing phase is likelier than usual.", "Without spin–orbit coupling, the gap in r²SCAN+rVV10 of a compound of Pb, Bi or Po can be far wider than the real one, as it is in PbTe and Bi₂Te₃.", "With spin–orbit coupling a gap in r²SCAN+rVV10 is usually too narrow, so it needn't be nearer the real one than the gap without."], "caution": "Some of these results are doubtful; see the notes after them.", "values": {"exfoliation_energy_meV_per_Å2": 15.1, "exfoliation_energy_meV_per_atom": 71, "exfoliation_energy_from_a_better_stacking_meV_per_Å2": 15.4, "layer_band_gap_eV": 1.83, "layer_gap_is_direct": false, "layer_least_direct_gap_eV": 1.95, "layer_valence_top_at": "X", "layer_conduction_bottom_at": "S", "layer_band_gap_hse06_eV": 2.51, "layer_band_gap_with_spin_orbit_eV": 1.64, "layer_ionisation_energy_eV": 6.83, "layer_electron_affinity_eV": 5.01, "layer_magnetic_order": "none", "layer_thickness_between_outermost_nuclei_Å": 2.88, "layer_strain_when_freed_percent": 0.0, "layer_spacing_in_the_crystal_Å": 5.8, "shortest_contact_between_layers_Å": 3.66}, "structure": {"free_layer": {"layer_group_in_its_standard_setting": "p2/m11", "cell": {"a": 4.058, "b": 6.947, "gamma": 90.0}, "columns": ["element", "x", "y", "height_Å"], "atoms": [["Bi", 0.0, 0.0, 0.0], ["Pa", 0.5, 0.5, 0.0], ["S", 0.5, 0.8123, -1.439], ["S", 0.0, 0.3502, -1.415], ["S", 0.0, 0.6498, 1.415], ["S", 0.5, 0.1877, 1.439]], "relaxed_in": "r²SCAN+rVV10"}, "bulk_crystal": {"cell": {"a": 13.56, "b": 4.058, "c": 6.947, "beta": 121.2}, "sites": [["Bi", "2a", 0, 0, 0], ["Pa", "2d", 0, 0.5, 0.5], ["S", "4i", 0.1224, 0, 0.773], ["S", "4i", 0.3763, 0, 0.6872]], "relaxed_in": "r²SCAN+rVV10", "starting_structure": "a calculated one from the Alexandria database"}}, "ground_state": {"method": "r²SCAN+rVV10", "program": "dft", "energy_above_hull_meV_per_atom": 37, "magnetic_order": "none"}, "notes_on_the_results": {"notes": ["By an estimate from runs of rigid layers, the crystal would gain 0.3 meV/Å² by sliding its layers to another stacking.", "Where the edges lie is less sure than the gap, since other valleys may come close.", "In HSE06, by the DFT code, at the same positions and without spin–orbit coupling, the layer's gap is 2.51 eV, indirect by 0.22 eV. The crystal's gap in HSE06 is 2.32 eV.", "In the DFT code's r²SCAN+rVV10, the layer's gap is 1.64 eV with spin–orbit coupling and 1.83 eV without."]}, "run_times": {"this_property": ["r²SCAN+rVV10 single point, 12 runs (6 atoms): from 6 s (120 k-points) to 13 s (24 k-points, cell with vacuum) on 4 vCPUs (AMD EPYC), summing to 1.8 min.", "r²SCAN+rVV10 relaxation in a fixed cell, 3 runs (6 atoms, 24 k-points, cell with vacuum): from 12 s (5 steps) to 14 s (4 steps) on 4 vCPUs (AMD EPYC), summing to 39 s.", "r²SCAN+rVV10 single point with band energies, 4 runs (6 atoms, 24 k-points, cell with vacuum): from 7 s (bands at 63 k-points) to 9 s (bands at 55 k-points) on 16 vCPUs (AMD EPYC), summing to 33 s.", "HSE06 single point with band energies (6 atoms, 24 k-points, bands at 6 k-points): 1.9 min on 32 vCPUs (Intel Xeon).", "HSE06 single point with band energies (6 atoms, 72 k-points, bands at 4 k-points): 58 s on 16 vCPUs (AMD EPYC).", "r²SCAN+rVV10+SOC single point with band energies, 2 runs (6 atoms, 16 k-points, cell with vacuum): 8 s (bands at 12 k-points) and 8 s (with a search for the band edges over many further k-points) on 16 vCPUs (AMD EPYC).", "Together these used 99 vCPU-minutes."]}}